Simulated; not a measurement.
{"formula": "Tm2Sn2O7", "space_group": "Fd-3m", "property": "lattice thermal conductivity", "of": {"temperature_K": 600}, "method": {"name": "the phonons' Boltzmann equation with three-phonon, four-phonon and isotope scattering, and wave-like tunnelling between branches, on forces from r²SCAN", "program": "Our DFT code, phono3py 4.13 and FourPhonon 1.3, with our own scripts for the force constants", "known_error": "In our tests near 300 K, some in PBEsol, crystals that were too anharmonic for this method or had imaginary modes came out at 0.3 to 4 times the measured value."}, "notes": ["The crystal is taken as perfectly ordered, and any mixing of its elements on one kind of site, as in a solid solution, would usually lower the conductivity, and greatly if their masses differ widely.", "Wavevectors q are in the reciprocal axes of the conventional cell.", "Our tests of these vibrations against measurement had no crystal with a partly filled 4f shell in the core.", "The values leave out spin–orbit coupling.", "The remaining notes are on the crystal's structure and ground state.", "Tm is calculated as trivalent, with its 4f electrons held in the core, so their moment and levels are left out. Its PAW file is pslibrary's, regenerated with an added f projector that was set by agreement with VASP.", "Tm's empty 4f level may really lie below the conduction band, and narrow the gap.", "The gap in r²SCAN is usually too narrow, unless a real 4f level lies inside it.", "The ground state's values with spin–orbit coupling are our DFT code's without it, plus the changes that VASP finds in r²SCAN, since our DFT code can't add it with our PAW files that hold 4f electrons in the core."], "caution": "Some of these results are doubtful; see the notes after them.", "values": {"conductivity_W_per_m_K": null}, "structure": {"origin_choice": 2, "cell": {"a": 10.298}, "sites": [["Tm", "16c", 0, 0, 0], ["Sn", "16d", 0.5, 0.5, 0.5], ["O", "8a", 0.125, 0.125, 0.125], ["O", "48f", 0.4096, 0.125, 0.125]], "relaxed_in": "r²SCAN", "starting_structure": "a calculated one from the Materials Project"}, "ground_state": {"method": "r²SCAN", "program": "our DFT code", "energy_above_hull_meV_per_atom": 0, "magnetic_order_without_4f_moments": "none"}, "notes_on_the_results": {"notes": ["The conductivity isn't settled, since at 600 K the calculated widths of its phonons are on average 10.1% of their frequencies, and we trust this perturbation theory only up to 8%. The fitted force constants give no imaginary phonon.", "The solution itself came to 1.61 W/(m K), as a mean over directions. That and the figures below may be far off, and count as no values. In our tests, crystals that were too anharmonic mostly came out at 0.4 to 0.9 times their measured conductivities, but CuI at 4 times. The force constants were fitted to the forces in 32 randomly displaced supercells, with Born charges found by perturbation theory in our DFT code with r²SCAN.", "The heat capacity is 3.10 MJ/(m³ K). In displacements as large as classical thermal motion's, the cubic forces are 19% of the harmonic ones. The strongest bonds set that figure, which says little of a loosely held atom. Over all the modes, most of which carry little heat, the phonons' widths are on average 10.1% of their frequencies. Four-phonon collisions make 20% of the scattering of those that carry the heat.", "Half of the heat is carried by phonons below 49 cm⁻¹, and nine tenths below 419, in a spectrum that reaches 783. Half is carried by free paths of over 7.0 nm, in modes that hold 0.36% of the heat capacity. Half is carried by phonons that are faster than 3.1 km/s, and half by those that live longer than 2.8 ps. These medians follow whichever modes still carry the heat, so more scattering can raise them.", "By frequency, in steps of 100 cm⁻¹ from zero, the shares of the heat are 65, 13, 9, 3, 2, 1 and 6%, with 3% above 700. By branch, counted from the lowest at each wavevector, the first 6 carry 28, 28, 2, 1, 1 and 4%, and the other 60 together 36%.", "These are the 8 modes with the largest shares of the heat on this mesh of 343 wavevectors, each with its number of equivalent wavevectors, its frequency, speed and lifetime, and their joint share: branch 1 at q = (1/7, 1/7, 1/7), ×8, 29 cm⁻¹, 3.4 km/s, 19 ps, 16.2%; branch 2 at q = (1/7, 1/7, 1/7), ×8, 29 cm⁻¹, 3.4 km/s, 19 ps, 16.2%; branch 2 at q = (2/7, 0, 0), ×6, 31 cm⁻¹, 3.2 km/s, 8.7 ps, 4.5%; branch 1 at q = (2/7, 0, 0), ×6, 31 cm⁻¹, 3.2 km/s, 8.7 ps, 4.5%; branch 1 at q = (2/7, 2/7, 0), ×12, 43 cm⁻¹, 3.1 km/s, 4.3 ps, 3.6%; branch 6 at q = (3/7, 1/7, 1/7), ×24, 88 cm⁻¹, 4.3 km/s, 1.1 ps, 3.3%; branch 2 at q = (3/7, 1/7, 1/7), ×24, 51 cm⁻¹, 2.7 km/s, 2.8 ps, 3.1%; branch 1 at q = (3/7, 1/7, 1/7), ×24, 49 cm⁻¹, 2.5 km/s, 2.8 ps, 2.8%. The modes nearest Γ also stand for the longer waves that the mesh misses, so their shares, and those of the lowest frequencies, depend on the mesh. The four-phonon rates are sampled at random, so the lifetime and share of a mode that is scattered mostly that way can be far off.", "It would be 36% higher without four-phonon scattering, the same with one isotope of each element, and the same by relaxation times. Tunnelling between modes gives 47% of it, or 0.75 W/(m K), which is left out of the shares of the heat above. Our own correction for the longest sound waves, which phono3py's mesh samples poorly, gives 10% of the conductivity. In grains of 100 nm, whose walls scatter every phonon, it is 1.44 W/(m K), or 89% as much. That includes 0.75 W/(m K) of tunnelling, which was calculated again with the walls' scattering added to the modes' widths. Of the heat in those grains, tunnelling aside, half is carried below 79 cm⁻¹ and nine tenths below 602, and the lowest three branches carry 48%. Tunnelling isn't calculated again for the mean values without four-phonon scattering and with one isotope of each element, but is held at 0.75 W/(m K).", "By the fitted force constants, the lowest optical mode at Γ is 58 cm⁻¹, with 99% of its kinetic energy on Tm; and the lowest mode of the waves that double the cell, at L, is 59 cm⁻¹, moving the atoms mostly across the wavevector, with 100% of its kinetic energy on Tm. A mode can be low because its atoms are heavy, so these shares needn't show which atom is held most loosely.", "At 600 K its phonons are strongly damped. Heat then also shifts their frequencies, which is left out, and can change the value by a third or more. The 4f levels of Tm, which scatter phonons and hold heat in a real crystal, are left out.", "A separate calculation of its harmonic spectrum, by frozen waves, found no imaginary mode at its own wavevectors."]}, "run_times": {"this_property": ["Drawing of randomly displaced supercells: 2 s on 4 vCPUs (AMD EPYC).", "Our DFT code, r²SCAN single point, 24 runs: from 10 s (110 atoms, 2 k-points) to 29 s (110 atoms, 2×2×2 k-mesh) on 16 vCPUs (AMD EPYC), summing to 6.2 min.", "Our DFT code, r²SCAN single point, 12 runs: from 21 s (66 atoms, 4 k-points) to 26 s (88 atoms, 2 k-points) on 4 vCPUs (AMD EPYC), summing to 4.8 min.", "Our DFT code, r²SCAN DFPT permittivity and Born charges with their ground state (22 atoms, 4×4×4 k-mesh, 4×4×4 k-mesh for the field's response in a reduced basis): 97 s on 16 vCPUs (AMD EPYC).", "phono3py and FourPhonon, phonon Boltzmann transport with three-phonon scattering and randomly sampled four-phonon processes, after a fit of force constants to given forces (22 atoms, 343 three-phonon q-points): 93 s on 16 vCPUs (AMD EPYC).", "Together these used 2.8 vCPU-hours."]}}